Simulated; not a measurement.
{"formula": "CdCr2SeS3", "space_group": "Imm2", "property": "magnetic ordering temperature, exchange couplings and magnons", "method": {"name": "r²SCAN fit to collinear orders' energies, with a classical Monte Carlo", "program": "The DFT code and UppASD 6.0.2", "known_error": "On insulators in our tests, it came within a quarter of the measured ordering temperature for 8 of 17, and was mostly too high."}, "notes": ["The couplings are from the energies of collinear orders, with the relaxed crystal held. 24 runs were made, in cells of up to 28 atoms. The k-meshes have 18 to 27 points.", "The Curie–Weiss temperature is much rougher than an ordering temperature, and can have the wrong sign where couplings compete.", "A coupling's neighbours are the number of such pairs that an atom of its first site has, on average.", "With the same couplings, quantum spins S would have mean-field and Curie–Weiss temperatures (S + 1)/S times as large as these classical ones.", "For Cr, Mn, Fe and Ni, r²SCAN's couplings are about 1.2 to 2.2 times too strong (judging by Alaei et al., arXiv:2504.15764). Classical spins order too low, which partly hides that in the temperature.", "An element's sites are numbered as they come in the structure.", "The remaining notes are on the crystal's structure and ground state.", "r²SCAN can choose the wrong magnetic order, or give one to a crystal that really has none."], "caution": "Some of these results are doubtful; see the notes after them.", "structure": {"cell": {"a": 7.343, "b": 7.386, "c": 10.411}, "sites": [["Cd", "2a", 0, 0, 0], ["Cd", "2b", 0, 0.5, 0.275], ["Cr", "4c", 0.2484, 0, 0.3991], ["Cr", "4d", 0, 0.2436, 0.645], ["Se", "4c", 0.2731, 0, 0.1565], ["S", "4c", 0.2217, 0, 0.6327], ["S", "4d", 0, 0.2173, 0.413], ["S", "4d", 0, 0.286, 0.877]], "relaxed_in": "r²SCAN", "starting_structure": "a calculated one from the Materials Project"}, "values": {"curie_temperature_K": 129, "mean_field_temperature_K": 255, "curie_weiss_temperature_K": 254, "model_keeps_the_order": true, "magnon_bandwidth_meV": 69, "spin_wave_stiffness_meV_Å2": 46, "exchange_stiffness_pJ_per_m": 0.79, "mean_spins_with_what_they_induce_μB": {"Cr1": 3.0, "Cr2": 3.0}, "chief_couplings": [{"pair": "Cr2–Cr2", "distance_Å": 3.6, "neighbours": 1, "J_meV": 7.9}, {"pair": "Cr2–Cr2", "distance_Å": 3.79, "neighbours": 1, "J_meV": 16.6}, {"pair": "Cr2–Cr2", "distance_Å": 7.34, "neighbours": 2, "J_meV": -3.4}, {"pair": "Cr1–Cr2", "distance_Å": 3.62, "neighbours": 2, "J_meV": 10.3}, {"pair": "Cr1–Cr2", "distance_Å": 3.74, "neighbours": 2, "J_meV": 14.7}, {"pair": "Cr1–Cr1", "distance_Å": 3.65, "neighbours": 1, "J_meV": 13.3}, {"pair": "Cr1–Cr1", "distance_Å": 3.69, "neighbours": 1, "J_meV": 13.5}, {"pair": "Cr1–Cr1", "distance_Å": 7.36, "neighbours": 4, "J_meV": -2.0}, {"pair": "Cr1–Cr1", "distance_Å": 7.36, "neighbours": 4, "J_meV": -1.2}]}, "ground_state": {"method": "r²SCAN", "program": "dft", "energy_above_hull_meV_per_atom": 8, "magnetic_order": "ferromagnetic"}, "notes_on_the_results": {"notes": ["They are fitted to E = −Σ J e·e over pairs of unit vectors, so a positive J favours parallel spins. There are 16 couplings, out to 7.4 Å, which take in those of longer bonds. Of the couplings, 7 are too small to tell from none, and taken as none. The fit has no separate term for 2 bonds within that reach, the shortest at 7.36 Å, so their couplings are either missing or taken in by others. The fit misses the energies by 0.89 meV per spin, where those energies span 51 meV per spin. With only 7 of the couplings it misses by 2.1, so the others may be standing in for something else, and the results are rough.", "All of one atom's couplings add up to: Cr1 +63.8, Cr2 +67.7 meV.", "In the model this order is stable against every small turn, so no spiral, canting or other order lies lower.", "The magnons are from linear spin-wave theory without anisotropy. Their stiffness is the geometric mean of three principal values that run from 26 to 75 meV Å².", "The remaining notes are on the crystal's structure and ground state.", "Without a U, the gap in r²SCAN of a compound with moments on an open d shell can be several times too narrow."]}, "run_times": {"this_property": ["r²SCAN single point, 5 runs (14 atoms, 3×3×3 k-mesh, spin-polarised): 26 to 42 s each on 4 vCPUs (Intel Xeon), summing to 2.5 min.", "r²SCAN single point, 19 runs (28 atoms, spin-polarised): from 6 s to 36 s (both of those: 18 k-points) on 16 vCPUs, summing to 4.9 min.", "UppASD, classical Heisenberg Monte Carlo temperature scan with the model's ground state and spin waves (4 spins and 22 couplings per cell, supercells of some thousands of spins): 15 s on 16 vCPUs (AMD EPYC).", "Together these used 92 vCPU-minutes."]}}